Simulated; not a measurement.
{"formula": "RbAu", "space_group": "Pm-3m", "property": "band gap", "method": {"name": "HSE06, without phonons or spin–orbit coupling, but for the values that name the coupling", "program": "dft"}, "notes": ["The change that spin–orbit coupling makes to the gap is from HSE06 made self-consistent with it.", "The remaining notes are on the crystal's structure and ground state.", "A real form can lie above another if it is made at high pressure or temperature. DFT can also misrank two forms, as r²SCAN puts rutile above anatase, and hcp Co above bcc."], "caution": "The crystal's structure or ground state is in some doubt; see the notes after the results.", "values": {"band_gap_eV": 0.31, "gap_type": "indirect", "valence_top_at": "R", "conduction_bottom_at": "X", "least_direct_gap_eV": 1.81, "least_direct_gap_at": "R", "band_gap_with_spin_orbit_eV": 0.28, "least_direct_gap_with_spin_orbit_eV": 1.35}, "structure": {"cell": {"a": 4.098}, "sites": [["Rb", "1a", 0, 0, 0], ["Au", "1b", 0.5, 0.5, 0.5]], "relaxed_in": "r²SCAN", "starting_structure": "a measured one from the Crystallography Open Database"}, "ground_state": {"method": "r²SCAN", "program": "dft", "energy_above_hull_meV_per_atom": 24, "band_gap_eV": 0.53, "band_gap_with_spin_orbit_eV": 0.5, "magnetic_order": "none"}, "notes_on_the_results": {"notes": ["The remaining notes are on the crystal's structure and ground state.", "The crystal lies 24 meV per atom above another structure of this formula, one from Alexandria in space group Cmcm."], "on_the_method": {"known_error": "In our tests on 27 semiconductors to which it gave under 1 eV, HSE06 missed the measured gap by 0.2 eV on average."}}, "run_times": {"this_property": ["HSE06 single point (2 atoms, 256 k-points): 4 s on 16 vCPUs (AMD EPYC).", "HSE06 single point with band energies (2 atoms, 54 k-points, bands at 1 k-point): 8 s on 16 vCPUs (AMD EPYC).", "HSE06+SOC single point with band energies (2 atoms, 54 k-points, bands at 1 k-point): 13 s on 16 vCPUs (AMD EPYC).", "Together these used 6.7 vCPU-minutes."]}}